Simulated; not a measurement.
{"title": "Infrared bands before and after a step. Co-reactant's ligand exchange, on amorphous InGaZnO₄ with 6.9 OH per nm²: first SiH₃(NiPr₂) binds at O–H and loses NiPr₂ as HNiPr₂; and in this step H₂O replaces the grafted group's H with OH, releasing H₂", "sort": "co-reactant's ligand exchange", "process": "Steps of this sort occur in a co-reactant's half-cycle of atomic layer deposition. These molecules and this surface are one of many combinations that were calculated for comparison, and need not be a working process.", "equation": "O–SiH₃* + H₂O → O–SiH₂(OH)* + H₂", "notation": "A star marks what is bound to the surface. The atoms before a grafted atom count the surface's hydrogens that its ligands have taken, and it may be bonded to more. NiPr₂ is diisopropylamido.", "surface": "amorphous InGaZnO₄ with 6.9 OH per nm², carrying the product of O–H* + SiH₃(NiPr₂) → O–SiH₃* + HNiPr₂. Its Si atom is bonded to one O of the face's own", "molecules": ["SiH₃(NiPr₂), (diisopropylamino)silane (DIPAS)", "H₂O, water", "H₂, hydrogen"], "series": [{"series": "on several surfaces: first SiH₃(NiPr₂) binds at X–H and loses NiPr₂ as HNiPr₂; and in this step H₂O replaces the grafted group's H with OH, releasing H₂", "what_changes": "the surface", "here": "amorphous InGaZnO₄ with 6.9 OH per nm²"}], "method": {"structures": "The slab was cut from a glass that the learned potential PET-MAD-S 1.6 quenched from the melt, and that r²SCAN+rVV10 relaxed to zero stress. Its lower part is held, and carries three split water molecules. That potential placed the water, and annealed the slab, and r²SCAN+rVV10 then chose among several forms. This is one patch of 1.2 nm² of one glass, whose sites differ from each other and from other patches'. A learned potential (or in a few steps a rule) proposed the step's product, and r²SCAN+rVV10 in our DFT code relaxed it and the surface before the step. Lower forms may exist. The periodic cell is 10.83 by 10.76 Å at 88°, with about 10 Å of vacuum along z. For this record each method relaxed all but the 49 held atoms again, in that same cell, by our quasi-Newton optimiser on VASP's forces, to 0.015 eV/Å unless a doubt says otherwise.", "dft": "Plane-wave PAW DFT in VASP 6.6.1, with a cutoff of 520 eV, the Γ point alone, Gaussian smearing of 0.01 eV, a dipole correction, and no spin unless a note says so. A value is r²SCAN+rVV10's unless it names another method.", "vibrations": "Each method's force constants are from central differences of its forces, at ±0.03 Å, or ±0.015 Å for an H on C, N, O, F or another H. Only the atoms whose positions are listed move: the added and the reacting groups, some other groups whose bond to H the step stretches, shortens or turns, and some of the atoms that hold them. The others are held in place, and atoms that a translation of the slab relates share their constants.", "bands": "A band gathers nearby modes with one assignment, and gives their summed intensity and their mean wavenumber, weighted by the intensities of r²SCAN+rVV10's modes. Another method's modes, and those with every moving H replaced by D, are matched by overlap, and left out where that is poor. Modes under 300 cm⁻¹ aren't given, nor the slab's own, nor most that are dark because like groups move out of phase. A band's coupling is the kinetic energy that the held neighbours would have as free masses, as a share of its own. It's stated from 4%, where the band is less sure, and the band is left out from 8%, or from 30% for a ligand's own motion. Some that are given still lie among the slab's own phonons, and would mix with them.", "assignments": "Our code makes the assignments, by each bond's share of the potential energy and the bends' kinetic energies. Shares are rough for bends, and for bonds in a ring or a bridge, so a name with a share under half is unsure too. “On” lists a group's bonded neighbours, and a dash says nothing of a bond's order. Symmetric and antisymmetric compare a bridge's bonds to like atoms, and otherwise the like bonds of the atom that is named first. A skeletal bend changes the directions of the named atom's bonds to heavy atoms. Its share is scaled down above 1100 cm⁻¹, where such motion is mostly recoil. A group is called hydrogen-bonded if its H points towards a C, N, O or F within 2.2 Å, and weakly so within 2.6 Å. Those limits are 2.3 and 2.9 Å for a heavier chalcogen or halogen, and 1.8 and 2.05 Å for a hydride. A force constant is the Cartesian one between the bond's two atoms, along the bond, and not a valence one.", "intensities": "An intensity is the usual double-harmonic one, per mole of cells, for only the named directions of the field. The normal one is from the slope of the whole cell's dipole, so it includes the slab's screening, and is that for a field in the vacuum. That slope is found from the forces in fields of ±0.1 V/Å in PBEsol, and otherwise from the displacements. The in-plane one sums both directions, from PBEsol's Born charges by perturbation theory, with no dipole correction. These are rough on so few k-points, and what their sum misses zero by is taken off the slab's own heavy atoms. ", "anharmonicity": "“With anharmonicity” is an estimate for stretches of H, which takes each bond as a Morse oscillator whose exponent is from DFT's forces at ±0.06 Å, with one exponent for all of a carbon's H. It's rough for hydrogen-bonded groups."}, "known_errors": ["Against 27 measured bands of groups on oxides and nitrides, mostly as powders or films, r²SCAN+rVV10's wavenumbers (with anharmonicity for stretches of H, and otherwise harmonic) are a median 1.5% off, or 27 cm⁻¹, with 11 too high. 25 are within 6%, and the worst is 9% off. Of 24 differences of 20 cm⁻¹ or more between like bands, 19 have the right sign, and their median error is 60%. 2 more measured bands couldn't be matched with a calculated one. 1 hadn't finished, and couldn't turn the verdict. That missed our marks, which were a median of 2.5%, nine in ten within 6%, four signs in five, and differences to 50%.", "Intensities weren't checked on surfaces. In 21 measured bands of 8 small gases, r²SCAN+rVV10's are a median 18% off, and lie between 0.7 and 1.6 times the measured ones, which are themselves unsure by 10 to 20%.", "The former's intensities of over 10 km/mol changed by a median of under 1% (at most 87%).", "The former's intensities of over 10 km/mol changed by a median 3% (at most 25%).", "Wavenumbers are unscaled, and are for this one structure at rest, with its periodic images moving in phase. Overtones, Fermi resonances, line widths, temperature, other conformers and sites, and coupling to groups that are held are all left out."], "before_the_step": {"moving_atoms": "Ga₂SiH₆O₄", "modes_given": "19 of 39", "bands": [{"assignment": "O–H stretch of OH on Ga", "at": "O97", "modes": 1, "harmonic_per_cm": {"r²SCAN+rVV10": 3804, "rev-vdW-DF2": 3671, "PBEsol": 3705}, "with_anharmonicity_per_cm": 3619, "harmonic_with_D_per_cm": 2769, "bond_Å": {"r²SCAN+rVV10": 0.962, "rev-vdW-DF2": 0.973, "PBEsol": 0.972}, "force_constant_eV_per_Å2": 50.0}, {"assignment": "O–H stretch of weakly hydrogen-bonded OH on two Zn", "at": "O61", "modes": 1, "harmonic_per_cm": {"r²SCAN+rVV10": 3694, "rev-vdW-DF2": 3495, "PBEsol": 3486}, "with_anharmonicity_per_cm": 3499, "harmonic_with_D_per_cm": 2689, "bond_Å": {"r²SCAN+rVV10": 0.969, "rev-vdW-DF2": 0.983, "PBEsol": 0.985}, "force_constant_eV_per_Å2": 46.9, "hydrogen_bond": "2.32 Å from H to O"}, {"assignment": "O–H stretch of hydrogen-bonded OH on Ga and In", "at": "O102", "modes": 1, "harmonic_per_cm": {"r²SCAN+rVV10": 3379, "rev-vdW-DF2": 3215, "PBEsol": 3139}, "with_anharmonicity_per_cm": 3123, "harmonic_with_D_per_cm": 2465, "bond_Å": {"r²SCAN+rVV10": 0.983, "rev-vdW-DF2": 0.996, "PBEsol": 1.002}, "force_constant_eV_per_Å2": 40.2, "hydrogen_bond": "1.82 Å from H to O"}, {"assignment": "Si–H stretch of SiH₃ on O", "at": "Si105", "modes": 1, "harmonic_per_cm": {"r²SCAN+rVV10": 2231, "rev-vdW-DF2": 2162, "PBEsol": 2156}, "with_anharmonicity_per_cm": 2153, "harmonic_with_D_per_cm": 1606, "normal_intensity_km_per_mol": {"r²SCAN+rVV10": 35, "rev-vdW-DF2": 35, "PBEsol": 43}, "in_plane_intensity_km_per_mol": {"PBEsol": 38}, "bond_Å": {"r²SCAN+rVV10": 1.48, "rev-vdW-DF2": 1.491, "PBEsol": 1.496}, "force_constant_eV_per_Å2": 16.8}, {"assignment": "Si–H stretch of SiH₃ on O", "at": "Si105", "modes": 1, "harmonic_per_cm": {"r²SCAN+rVV10": 2166, "rev-vdW-DF2": 2105, "PBEsol": 2115}, "with_anharmonicity_per_cm": 2089, "harmonic_with_D_per_cm": 1555, "normal_intensity_km_per_mol": {"r²SCAN+rVV10": 32, "rev-vdW-DF2": 27, "PBEsol": 20}, "in_plane_intensity_km_per_mol": {"PBEsol": 56}, "bond_Å": {"r²SCAN+rVV10": 1.493, "rev-vdW-DF2": 1.502, "PBEsol": 1.504}, "force_constant_eV_per_Å2": 15.6}, {"assignment": "Si–H stretch of SiH₃ on O", "at": "Si105", "modes": 1, "harmonic_per_cm": {"r²SCAN+rVV10": 2123, "rev-vdW-DF2": 2063, "PBEsol": 2040}, "with_anharmonicity_per_cm": 2045, "harmonic_with_D_per_cm": 1526, "normal_intensity_km_per_mol": {"r²SCAN+rVV10": 2.2, "rev-vdW-DF2": 1.4, "PBEsol": 0.1}, "in_plane_intensity_km_per_mol": {"PBEsol": 460}, "bond_Å": {"r²SCAN+rVV10": 1.499, "rev-vdW-DF2": 1.508, "PBEsol": 1.517}, "force_constant_eV_per_Å2": 14.6}, {"assignment": "bend of OH on Ga and In", "at": "O102", "modes": 1, "harmonic_per_cm": {"r²SCAN+rVV10": 1048, "rev-vdW-DF2": 1047, "PBEsol": 1064}, "harmonic_with_D_per_cm": 775}, {"assignment": "Si–O stretch of O on Ga and Si", "at": "O66", "share_percent": 59, "mixed_with": "Ga–O stretch of O on Ga and Si (19%)", "modes": 1, "harmonic_per_cm": {"r²SCAN+rVV10": 1018, "rev-vdW-DF2": 971, "PBEsol": 978}, "harmonic_with_D_per_cm": 1008, "bond_Å": {"r²SCAN+rVV10": 1.62, "rev-vdW-DF2": 1.639, "PBEsol": 1.632}, "force_constant_eV_per_Å2": 28.8}, {"assignment": "antisymmetric deformation of SiH₃ on O", "at": "Si105", "share_percent": 42, "mixed_with": "umbrella of SiH₃ on O (34%); Si–O stretch of O on Ga and Si (17%)", "modes": 1, "harmonic_per_cm": {"r²SCAN+rVV10": 988, "rev-vdW-DF2": 951, "PBEsol": 939}}, {"assignment": "umbrella of SiH₃ on O", "at": "Si105", "share_percent": 55, "mixed_with": "antisymmetric deformation of SiH₃ on O (43%)", "modes": 1, "harmonic_per_cm": {"r²SCAN+rVV10": 978, "rev-vdW-DF2": 946, "PBEsol": 927}, "harmonic_with_D_per_cm": 710}, {"assignment": "antisymmetric deformation of SiH₃ on O", "at": "Si105", "modes": 1, "harmonic_per_cm": {"r²SCAN+rVV10": 937, "rev-vdW-DF2": 910, "PBEsol": 882}, "harmonic_with_D_per_cm": 679, "normal_intensity_km_per_mol": {"r²SCAN+rVV10": 1.7, "rev-vdW-DF2": 3.0, "PBEsol": 0.1}}, {"assignment": "bend of OH on two Zn", "at": "O61", "share_percent": 59, "mixed_with": "bend of OH on Ga (37%)", "modes": 1, "harmonic_per_cm": {"r²SCAN+rVV10": 854, "rev-vdW-DF2": 889, "PBEsol": 895}}, {"assignment": "bend of OH on Ga", "at": "O97", "share_percent": 60, "mixed_with": "bend of OH on two Zn (36%)", "modes": 1, "harmonic_per_cm": {"r²SCAN+rVV10": 814, "rev-vdW-DF2": 824, "PBEsol": 826}}, {"assignment": "bend of OH on Ga and In", "at": "O102", "share_percent": 76, "mixed_with": "bend of OH on two Zn (20%)", "modes": 1, "harmonic_per_cm": {"r²SCAN+rVV10": 788, "rev-vdW-DF2": 799, "PBEsol": 813}, "harmonic_with_D_per_cm": 571}, {"assignment": "rock of SiH₃ on O", "at": "Si105", "share_percent": 75, "mixed_with": "skeletal bend at SiH₃ on O (15%)", "modes": 2, "harmonic_per_cm": {"r²SCAN+rVV10": 730, "rev-vdW-DF2": 703, "PBEsol": 693}, "range_per_cm": [720, 741], "by_field_per_cm": {"normal": 735, "in_plane": 728}, "harmonic_with_D_per_cm": 562}, {"assignment": "bend of OH on two Zn", "at": "O61", "share_percent": 72, "modes": 1, "harmonic_per_cm": {"r²SCAN+rVV10": 680, "rev-vdW-DF2": 704, "PBEsol": 711}, "harmonic_with_D_per_cm": 500, "normal_intensity_km_per_mol": {"r²SCAN+rVV10": 0.0, "rev-vdW-DF2": 0.0, "PBEsol": 2.3}}, {"assignment": "Ga–O stretch of OH on Ga", "at": "O97", "modes": 1, "harmonic_per_cm": {"r²SCAN+rVV10": 621, "rev-vdW-DF2": 587, "PBEsol": 594}, "bond_Å": {"r²SCAN+rVV10": 1.821, "rev-vdW-DF2": 1.837, "PBEsol": 1.827}, "force_constant_eV_per_Å2": 16.7}, {"assignment": "Ga–O stretch of O on Ga and Si", "at": "O66", "share_percent": 72, "mixed_with": "Si–O stretch of O on Ga and Si (17%)", "modes": 1, "harmonic_per_cm": {"r²SCAN+rVV10": 519, "rev-vdW-DF2": 503, "PBEsol": 505}, "harmonic_with_D_per_cm": 477, "bond_Å": {"r²SCAN+rVV10": 1.794, "rev-vdW-DF2": 1.806, "PBEsol": 1.796}, "force_constant_eV_per_Å2": 17.7}], "strongest_left_out_for_their_coupling": ["In–O stretch of OH on Ga and In", "Ga–O stretch of OH on Ga and In", "symmetric Zn–O stretch of OH on two Zn", "antisymmetric Zn–O stretch of OH on two Zn"], "agreement": "rev-vdW-DF2's wavenumbers lie a mean 2.2% below r²SCAN+rVV10's, and it agrees on the order of 39 of 40 pairs of bands 20 to 200 cm⁻¹ apart. PBEsol's wavenumbers lie a mean 2.3% below r²SCAN+rVV10's, and it agrees on the order of 38 of 40 pairs of bands 20 to 200 cm⁻¹ apart.", "positions_Å": "O61 2.94 8.70 14.52; O66 7.19 5.84 16.43; Ga81 8.50 6.37 15.33; Ga83 6.94 9.26 14.35; O97 5.71 9.43 15.68; H98 5.68 10.32 16.03; H99 3.50 8.84 15.29; O102 1.33 6.63 13.59; H103 1.87 7.30 14.06; Si105 5.58 6.06 16.46; H106 4.93 4.75 16.80; H107 5.03 6.48 15.14; H108 5.15 7.02 17.50"}, "after_the_step": {"moving_atoms": "Ga₂SiH₆O₅", "modes_given": "21 of 42", "bands": [{"assignment": "O–H stretch of OH on Ga", "at": "O97", "modes": 1, "harmonic_per_cm": {"r²SCAN+rVV10": 3800, "rev-vdW-DF2": 3667, "PBEsol": 3704}, "with_anharmonicity_per_cm": 3614, "harmonic_with_D_per_cm": 2766, "bond_Å": {"r²SCAN+rVV10": 0.963, "rev-vdW-DF2": 0.973, "PBEsol": 0.972}, "force_constant_eV_per_Å2": 49.8}, {"assignment": "O–H stretch of hydrogen-bonded OH on two Zn", "at": "O61", "modes": 1, "harmonic_per_cm": {"r²SCAN+rVV10": 3646, "rev-vdW-DF2": 3495, "PBEsol": 3432}, "with_anharmonicity_per_cm": 3441, "harmonic_with_D_per_cm": 2655, "bond_Å": {"r²SCAN+rVV10": 0.97, "rev-vdW-DF2": 0.983, "PBEsol": 0.987}, "force_constant_eV_per_Å2": 45.9, "hydrogen_bond": "2.05 Å from H to O"}, {"assignment": "O–H stretch of hydrogen-bonded OH on Ga and In", "at": "O102", "modes": 1, "harmonic_per_cm": {"r²SCAN+rVV10": 3216, "rev-vdW-DF2": 3061, "PBEsol": 2926}, "with_anharmonicity_per_cm": 2928, "harmonic_with_D_per_cm": 2349, "bond_Å": {"r²SCAN+rVV10": 0.99, "rev-vdW-DF2": 1.004, "PBEsol": 1.013}, "force_constant_eV_per_Å2": 36.8, "hydrogen_bond": "1.73 Å from H to O"}, {"assignment": "O–H stretch of hydrogen-bonded OH on Si", "at": "O109", "modes": 1, "harmonic_per_cm": {"r²SCAN+rVV10": 3064, "rev-vdW-DF2": 2951, "PBEsol": 2715}, "with_anharmonicity_per_cm": 2747, "harmonic_with_D_per_cm": 2238, "bond_Å": {"r²SCAN+rVV10": 0.998, "rev-vdW-DF2": 1.01, "PBEsol": 1.027}, "force_constant_eV_per_Å2": 33.2, "hydrogen_bond": "1.61 Å from H to O"}, {"assignment": "symmetric Si–H stretch of SiH₂ on two O", "at": "Si105", "modes": 1, "harmonic_per_cm": {"r²SCAN+rVV10": 2157, "rev-vdW-DF2": 2091, "PBEsol": 2077}, "with_anharmonicity_per_cm": 2078, "harmonic_with_D_per_cm": 1547, "in_plane_intensity_km_per_mol": {"PBEsol": 360}, "bond_Å": {"r²SCAN+rVV10": 1.493, "rev-vdW-DF2": 1.503, "PBEsol": 1.51}, "force_constant_eV_per_Å2": 15.0}, {"assignment": "antisymmetric Si–H stretch of SiH₂ on two O", "at": "Si105", "modes": 1, "harmonic_per_cm": {"r²SCAN+rVV10": 2117, "rev-vdW-DF2": 2060, "PBEsol": 2028}, "with_anharmonicity_per_cm": 2039, "harmonic_with_D_per_cm": 1524, "normal_intensity_km_per_mol": {"r²SCAN+rVV10": 69, "rev-vdW-DF2": 57, "PBEsol": 60}, "bond_Å": {"r²SCAN+rVV10": 1.498, "rev-vdW-DF2": 1.507, "PBEsol": 1.515}, "force_constant_eV_per_Å2": 14.5}, {"assignment": "bend of OH on Si", "at": "O109", "modes": 1, "harmonic_per_cm": {"r²SCAN+rVV10": 1213, "rev-vdW-DF2": 1183, "PBEsol": 1242}, "harmonic_with_D_per_cm": 881}, {"assignment": "bend of OH on Ga and In", "at": "O102", "modes": 1, "harmonic_per_cm": {"r²SCAN+rVV10": 1104, "rev-vdW-DF2": 1099, "PBEsol": 1127}, "harmonic_with_D_per_cm": 811}, {"assignment": "scissor of SiH₂ on two O", "at": "Si105", "share_percent": 57, "mixed_with": "Si–O stretch of O on Ga and Si (24%)", "modes": 1, "harmonic_per_cm": {"r²SCAN+rVV10": 1021, "rev-vdW-DF2": 979, "PBEsol": 978}, "harmonic_with_D_per_cm": 736}, {"assignment": "Si–O stretch of O on Ga and Si", "at": "O66", "share_percent": 50, "mixed_with": "scissor of SiH₂ on two O (21%)", "modes": 1, "harmonic_per_cm": {"r²SCAN+rVV10": 1006, "rev-vdW-DF2": 955, "PBEsol": 965}, "harmonic_with_D_per_cm": 1008, "bond_Å": {"r²SCAN+rVV10": 1.618, "rev-vdW-DF2": 1.637, "PBEsol": 1.631}, "force_constant_eV_per_Å2": 28.3}, {"assignment": "wag of SiH₂ on two O", "at": "Si105", "share_percent": 66, "mixed_with": "Si–O stretch of OH on Si (16%)", "modes": 1, "harmonic_per_cm": {"r²SCAN+rVV10": 942, "rev-vdW-DF2": 906}}, {"assignment": "Si–O stretch of OH on Si", "at": "O109", "share_percent": 36, "mixed_with": "bend of OH on Ga and In (19%); bend of OH on two Zn (18%)", "modes": 1, "harmonic_per_cm": {"r²SCAN+rVV10": 906, "rev-vdW-DF2": 899}, "bond_Å": {"r²SCAN+rVV10": 1.629, "rev-vdW-DF2": 1.644, "PBEsol": 1.639}, "force_constant_eV_per_Å2": 26.6}, {"assignment": "bend of OH on Ga and In", "at": "O102", "share_percent": 27, "mixed_with": "Si–O stretch of OH on Si (25%)", "modes": 1, "harmonic_per_cm": {"r²SCAN+rVV10": 890, "rev-vdW-DF2": 865}}, {"assignment": "torsion of OH on Si", "at": "O109", "share_percent": 30, "mixed_with": "bend of OH on two Zn (27%); bend of OH on Ga and In (23%)", "modes": 1, "harmonic_per_cm": {"r²SCAN+rVV10": 860, "rev-vdW-DF2": 854}, "harmonic_with_D_per_cm": 645}, {"assignment": "bend of OH on Ga", "at": "O97", "share_percent": 79, "modes": 1, "harmonic_per_cm": {"r²SCAN+rVV10": 836, "rev-vdW-DF2": 826, "PBEsol": 824}}, {"assignment": "bend of OH on two Zn", "at": "O61", "share_percent": 50, "mixed_with": "twist of SiH₂ on two O (23%); torsion of OH on Si (16%)", "modes": 1, "harmonic_per_cm": {"r²SCAN+rVV10": 796, "rev-vdW-DF2": 781, "PBEsol": 811}, "harmonic_with_D_per_cm": 585}, {"assignment": "rock of SiH₂ on two O", "at": "Si105", "share_percent": 55, "mixed_with": "skeletal bend at SiH₂ on two O (29%)", "modes": 1, "harmonic_per_cm": {"r²SCAN+rVV10": 739, "rev-vdW-DF2": 709, "PBEsol": 703}, "harmonic_with_D_per_cm": 610}, {"assignment": "twist of SiH₂ on two O", "at": "Si105", "share_percent": 55, "modes": 1, "harmonic_per_cm": {"r²SCAN+rVV10": 730, "rev-vdW-DF2": 724, "PBEsol": 696}, "harmonic_with_D_per_cm": 542, "normal_intensity_km_per_mol": {"r²SCAN+rVV10": 0.1, "rev-vdW-DF2": 4.8, "PBEsol": 12}}, {"assignment": "bend of OH on two Zn", "at": "O61", "share_percent": 66, "mixed_with": "bend of OH on Ga and In (18%)", "modes": 1, "harmonic_per_cm": {"r²SCAN+rVV10": 687, "rev-vdW-DF2": 679, "PBEsol": 729}, "harmonic_with_D_per_cm": 499}, {"assignment": "Ga–O stretch of OH on Ga", "at": "O97", "modes": 1, "harmonic_per_cm": {"r²SCAN+rVV10": 609, "rev-vdW-DF2": 582, "PBEsol": 583}, "harmonic_with_D_per_cm": 576, "bond_Å": {"r²SCAN+rVV10": 1.833, "rev-vdW-DF2": 1.845, "PBEsol": 1.837}, "force_constant_eV_per_Å2": 15.6}, {"assignment": "Ga–O stretch of O on Ga and Si", "at": "O66", "share_percent": 64, "modes": 1, "harmonic_per_cm": {"r²SCAN+rVV10": 532, "rev-vdW-DF2": 516, "PBEsol": 514}, "harmonic_with_D_per_cm": 481, "bond_Å": {"r²SCAN+rVV10": 1.797, "rev-vdW-DF2": 1.809, "PBEsol": 1.799}, "force_constant_eV_per_Å2": 17.3}], "strongest_left_out_for_their_coupling": ["In–O stretch of OH on Ga and In", "torsion of OH on Ga", "antisymmetric Zn–O stretch of OH on two Zn", "Ga–O stretch of OH on Ga and In", "symmetric Zn–O stretch of OH on two Zn"], "agreement": "rev-vdW-DF2's wavenumbers lie a mean 2.8% below r²SCAN+rVV10's, and it agrees on the order of 55 of 55 pairs of bands 20 to 200 cm⁻¹ apart. PBEsol's wavenumbers lie a mean 3.0% below r²SCAN+rVV10's, and it agrees on the order of 23 of 25 pairs of bands 20 to 200 cm⁻¹ apart."}, "difference_spectrum": {"about": "r²SCAN+rVV10's harmonic spectrum of the moving groups alone, after the step less before, for a field along the normal, with Gaussian lines 20 cm⁻¹ wide at half height. These are its largest peaks above 1150 cm⁻¹ that come from the bands given, each as the km/mol of one line of the same height. A band that only shifts makes a loss beside a gain, though one of the two can be too low or too weak to be listed. Gases aren't included. Nor are any groups that were held, whose intensities can change by as much or more, as an adsorbate screens or turns them.", "peaks": [{"per_cm": 3807, "mostly": "O–H stretch of OH on Ga"}, {"per_cm": 3694, "mostly": "O–H stretch of weakly hydrogen-bonded OH on two Zn"}, {"per_cm": 3646, "mostly": "O–H stretch of hydrogen-bonded OH on two Zn"}, {"per_cm": 3379, "mostly": "O–H stretch of hydrogen-bonded OH on Ga and In"}, {"per_cm": 3216, "mostly": "O–H stretch of hydrogen-bonded OH on Ga and In"}, {"per_cm": 3064, "mostly": "O–H stretch of hydrogen-bonded OH on Si"}, {"per_cm": 2231, "loss": 35, "mostly": "Si–H stretch of SiH₃ on O"}, {"per_cm": 2167, "mostly": "Si–H stretch of SiH₃ on O"}, {"per_cm": 2117, "gain": 67, "mostly": "antisymmetric Si–H stretch of SiH₂ on two O"}, {"per_cm": 1213, "mostly": "bend of OH on Si"}], "held_groups": "By PBEsol's forces in fields of ±0.1 V/Å, and with each bond as a local mode, the held bonds' stretches' summed normal intensity goes from 107 to 79 km/mol for 4 O–H."}, "run_times": ["r²SCAN+rVV10 relaxation in VASP, after a rough warm-up in PBEsol, 2 runs (108 to 109 atoms): 2,709 to 3,015 s each on 32 vCPUs (AMD EPYC, Intel Xeon).", "r²SCAN+rVV10 force constants and dipole derivatives by finite differences in VASP, after a rough warm-up in PBEsol, 13 runs (108 to 109 atoms): 2,199 to 12,606 s each on 32 vCPUs (AMD EPYC, Intel Xeon).", "rev-vdW-DF2 relaxation in VASP, after a rough warm-up in PBEsol, 2 runs (108 to 109 atoms): 3,934 to 4,471 s each on 16 vCPUs (AMD EPYC).", "rev-vdW-DF2 force constants and dipole derivatives by finite differences in VASP, after a rough warm-up in PBEsol, 11 runs (108 to 109 atoms): 1,850 to 11,382 s each on 16 vCPUs (AMD EPYC, Intel Xeon).", "PBEsol relaxation in VASP, after a rough warm-up in PBEsol, 2 runs (108 to 109 atoms): 1,842 to 2,476 s each on 16 vCPUs (AMD EPYC).", "PBEsol force constants and dipole derivatives by finite differences in VASP, after a rough warm-up in PBEsol, 11 runs (108 to 109 atoms): 998 to 4,772 s each on 16 vCPUs (AMD EPYC, Intel Xeon).", "PBEsol Born charges by perturbation theory in VASP, after a rough warm-up in PBEsol, 2 runs (108 to 109 atoms): 7,994 to 8,778 s each on 16 vCPUs (AMD EPYC).", "PBEsol forces in two fields along the normal in VASP, after a rough warm-up in PBEsol, 2 runs (108 to 109 atoms): 713 to 1,297 s each on 16 vCPUs (AMD EPYC)."]}